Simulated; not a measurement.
{"formula": "CdAs2", "space_group": "I4_122", "property": "point defect", "of": {"defect": "As vacancy"}, "method": {"name": "DD-RSH-CAM supercell at one k-point, with the atoms held where r²SCAN+rVV10 left them after a search in PBEsol, and corrected for its size", "program": "VASP 6.6.1, with our DFT code for the band gap and the permittivities, and pydefect 0.10.1 for the correction", "known_error": "This sort of defect wasn't checked systematically, but donors' levels deeper than 0.1 eV were 0.4 eV from measured ones on average, and anion vacancies' 0.2 eV."}, "notes": ["Charges from +3 to −1 were calculated, in a supercell of 48 atoms whose images lie 11.3 Å apart. There, at one mean-value k-point, away from Γ, VASP relaxed 14 defect structures with PBEsol, and then, with r²SCAN+rVV10, the best at each charge that the defect held. A relaxation stops, often at its first step in the second functional, once it is predicted to gain under 4 meV more in the first or 8 meV in the second, and that gain is counted. One that runs out of steps may have up to 50 meV left. The size correction (after Kumagai and Oba) uses a static permittivity of 17.2 to 18.6 by axis.", "A shallow level's depth isn't the hybrid's own, since the model takes its mass and permittivity from the study in r²SCAN."], "caution": "The crystal's structure or ground state is in some doubt; see the notes after the results.", "values": {"host_band_gap_eV": 0.93, "stable_charges": [1, 0], "transition_levels": [{"charges": "+1/0", "above_valence_band_eV": 0.93, "below_conduction_band_eV": 0.0, "kind": "shallow donor"}]}, "structure": {"cell": {"a": 7.981, "c": 4.691}, "sites": [["Cd", "4a", 0, 0, 0], ["As", "8f", 0.4396, 0.25, 0.125]], "relaxed_in": "r²SCAN+rVV10", "starting_structure": "a calculated one from the Materials Project"}, "ground_state": {"method": "r²SCAN+rVV10", "program": "our DFT code", "energy_above_hull_meV_per_atom": 0, "magnetic_order": "none"}, "notes_on_the_results": {"notes": ["VASP then ran DD-RSH-CAM on three of the defect's structures and on the perfect cell, with the atoms held. Those are the states that were stable in r²SCAN or might become so, and the hybrid hasn't tested any other charge. The valence-band top is the perfect cell's highest level, moved by r²SCAN's step from its k-point to the true top, and the gap of 0.9 eV is DD-RSH-CAM's by our DFT code. DD-RSH-CAM's share of exact exchange falls from 100% at short range to 8% at long range, which is the inverse of the crystal's electronic permittivity, and is half way between at 0.4 Å.", "As the Fermi level rises through the gap, the defect's charge goes from +1 to 0. (+1/0) is shallow: no deeper state of its electron was found, and a hydrogen-like model with a calculated band mass of 0.23 free-electron masses binds it by under 0.01 eV. No negative state was found to be stable in the gap (though the crossing (+1/−1) lies only 0.31 eV inside the conduction band).", "Counting from the valence-band top, the study from r²SCAN+rVV10's energies, in HSE06's gap of 0.9 eV, has (+1/0) shallow, under 0.01 eV from the conduction-band bottom by a hydrogen-like model.", "At a charge of +1, its 2 nearest As (at first 2.44 Å away) move about 0.6 Å inwards, and its 2 nearest Cd (at first 2.70 Å away) move about 0.45 Å outwards.", "The remaining notes are on the crystal's structure and ground state.", "At its size, the gap in r²SCAN+rVV10 is typically 20 to 40% too narrow, by our tests, and can be under half the real one."]}, "run_times": {"this_property": ["Our DFT code, r²SCAN DFPT permittivity and Born charges with their ground state (6 atoms, 160 k-points, 1,215-point k-mesh for the density and further k-points of its own for the field's response): 2.8 min on 4 vCPUs (AMD EPYC).", "Our DFT code, RPA@r²SCAN dielectric matrix at one q-point with its ground state (6 atoms, 3 k-points, 1,341 empty bands, 150 eV screening cutoff): 13 s on 16 vCPUs (AMD EPYC).", "Our DFT code, DD-RSH-CAM single point (6 atoms, 6×6×6 k-mesh): 61 s on 16 vCPUs (AMD EPYC).", "Our DFT code, DD-RSH-CAM's screened stand-in single point with band energies (6 atoms, 6×6×6 k-mesh, bands at 3 k-points): 95 s on 16 vCPUs (AMD EPYC).", "Our DFT code, r²SCAN single point, 2 runs (6 atoms): 3 s (81 k-points) and 14 s (256 k-points) on 4 vCPUs (AMD EPYC).", "Our DFT code, r²SCAN single point with band energies, 3 runs (6 atoms): from 12 s (160 k-points, bands at 6 k-points) to 20 s (160 k-points, bands at 84 k-points) on 4 vCPUs (AMD EPYC), summing to 46 s.", "Our DFT code, HSE06 single point with band energies (6 atoms, 6×6×6 k-mesh, bands at 3 k-points): 85 s on 16 vCPUs (AMD EPYC).", "Our DFT code, r²SCAN DFPT Γ-point phonons, permittivity and Born charges with their ground state (6 atoms, 160 k-points, 1,215-point k-mesh for the density and further k-points of its own for the field's response): 59 s on 16 vCPUs (AMD EPYC).", "pydefect, finite-size charge corrections, 15 runs: 2 s each on 4 vCPUs (Intel Xeon), summing to 30 s.", "Its runs, timed or not, include those on the perfect crystal, and the semilocal search for the defect's structures."]}}